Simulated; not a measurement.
{"material": "amorphous As₂₂Se₄₀Te₃₈", "family": "infrared chalcogenide glasses", "design": {"base": "Te", "second": "Se", "second_percent": 40, "third": "As", "third_percent": 22, "fourth": null, "fourth_percent": 0}, "nominal_atomic_percent": {"As": 22.0, "Se": 40.0, "Te": 38.0}, "method": "One cell of this glass, which learned potentials quenched from the melt and DFT then relaxed. One cell's values scatter about the glass's. The melts were cooled under a load, which was chosen to bring six trial glasses near their measured densities. So fast a quench leaves more disorder than a real glass has, and the composition may really crystallise or unmix. VASP then calculated the cells in r²SCAN+rVV10 at one k-point, without spin. A cell counts as relaxed if no force is over 0.15 eV/Å. A learned potential proposes how the ions follow a strain or a field, and directions in which it slides are pinned. That can leave one cell's modulus a fifth too high. The moduli are Voigt's averages, an upper bound. Neighbours are counted within 0.4 Å of the sum of their covalent radii but not across four-membered rings, and their means are over the atoms. The mean bond length averages each kind of bond's median. The formation energy is from the elements' crystals and molecules, whose runs had their own cutoff and k-meshes, with no correction. The electrons' responses are plain r²SCAN's. The spectrum is of independent electrons on a finer mesh, with the empty bands raised by HSE06's shift. Tauc's line is fitted where α is 100,000 to 400,000 per cm. The index is at 1550 nm, from that spectrum alone. The index leaves out the defects' absorption, below the Tauc gap or under 0.25 eV in r²SCAN. A nearly gapless cell's index can be a fifth from the others'.", "check_against_measurements": {"summary": "Against measurements on chalcogenide films and glasses, this method's mean error, and its root-mean-square error in a change, were: density 3% low and 4% (32 cases, and 1 with no value); Young's modulus 14% low and 20% (32 cases); index 7% high and 11% (18 cases); dielectric constant κ 4% high and 24% (8 cases, and 2 with no value); Tauc gap 22% low and 29% (27 cases). Over amorphous materials of all sorts, they were 1% high and 2% for 50 bond lengths, and 1% high and 13% for 53 coordination numbers. Between like materials the Tauc gap did no better than predicting no change. There were too few cases to judge dielectric constant κ. No formation energy or thermal conductivity was compared.", "properties": {"density": {"bar": "met", "least_change_taken_as_resolved": "10%"}, "Young's modulus": {"bar": "missed, with an error in a change of 20%, against a bar of 13% and 44% for predicting no change", "least_change_taken_as_resolved": "22%"}, "refractive index": {"bar": "missed, with an error in a change of 11%, against a bar of 3.5% and 22% for predicting no change", "least_change_taken_as_resolved": "13%"}, "mean bond length": {"bar": "missed, with an error in a change of 2.7% among films, against a bar of 2% and 22% for predicting no change", "least_change_taken_as_resolved": "4%"}, "mean coordination number": {"bar": "missed, with an error in a change of 13% (15% among films), against a bar of 10% and 69% for predicting no change", "least_change_taken_as_resolved": "17%"}}, "failed": {"Tauc gap, between like materials": "an error in a change of 29%, against a bar of 9% and 24% for predicting no change"}}, "atoms_in_the_cell": {"As": 22, "Se": 40, "Te": 38}, "density_g_per_cm3": 4.992, "youngs_modulus_gpa": 18.098, "mean_coordination": 2.34, "mean_bond_length_angstrom": 2.571, "formation_energy_ev_per_atom": 0.042, "refractive_index": 3.712, "tauc_gap_ev": 0.927, "bulk_modulus_gpa": 14.119, "shear_modulus_gpa": 7.034, "hse06_gap_between_levels_at_gamma_ev": 0.649, "failures": ["It gave no response to a field. Its ε∞ was very uneven or far too large, as a level in the gap can make it, and is left out."], "structure_from_the_learned_potential": {"cubic_cell_side_angstrom": 14.572, "positions_angstrom": {"As": [[3.512, 12.924, 7.478], [6.509, 8.817, 7.23], [11.334, 13.176, 2.957], [8.75, 0.492, 1.642], [9.411, 11.024, 3.263], [5.931, 0.541, 5.515], [1.499, 2.646, 9.596], [0.456, 13.467, 9.568], [9.316, 2.946, 13.713], [9.103, 9.666, 11.674], [9.214, 2.975, 7.648], [3.046, 5.79, 10.627], [5.495, 3.436, 3.174], [3.738, 2.985, 0.063], [4.491, 12.834, 10.792], [4.061, 2.292, 12.233], [6.424, 7.68, 10.583], [6.116, 4.134, 6.792], [3.494, 7.389, 8.742], [14.101, 10.124, 3.43], [12.286, 10.288, 12.167], [0.167, 10.999, 0.21]], "Se": [[9.613, 0.106, 3.936], [5.886, 1.058, 3.132], [2.412, 5.016, 6.371], [1.686, 2.256, 12.013], [1.283, 13.813, 7.329], [2.328, 11.949, 10.455], [11.643, 2.897, 5.697], [5.065, 6.742, 4.741], [0.736, 2.892, 1.045], [10.63, 9.32, 4.453], [7.118, 8.656, 12.686], [3.227, 5.219, 14.001], [3.054, 3.236, 3.147], [10.317, 10.451, 13.611], [8.28, 5.105, 13.467], [7.279, 7.282, 5.552], [10.765, 13.942, 0.755], [6.052, 10.795, 5.94], [4.561, 2.36, 6.313], [3.921, 13.796, 5.243], [9.582, 6.542, 8.111], [3.548, 3.876, 9.236], [10.733, 0.469, 11.6], [5.301, 5.763, 11.53], [8.465, 11.97, 11.336], [1.32, 8.31, 8.392], [8.824, 0.56, 7.935], [7.394, 1.376, 13.385], [7.148, 3.401, 8.901], [13.662, 12.095, 12.923], [13.793, 11.509, 8.884], [8.027, 3.296, 5.546], [9.313, 2.904, 1.542], [4.397, 9.085, 10.23], [5.968, 3.559, 0.813], [12.734, 10.895, 1.583], [2.059, 13.704, 13.756], [2.781, 8.389, 1.939], [0.165, 8.622, 14.104], [0.078, 4.591, 9.989]], "Te": [[11.255, 6.88, 11.783], [12.962, 6.472, 4.812], [4.602, 8.559, 0.099], [7.463, 11.902, 8.96], [7.133, 12.247, 0.758], [12.919, 0.811, 8.147], [10.897, 13.842, 7.134], [2.364, 9.718, 5.555], [13.085, 1.819, 0.133], [4.397, 9.216, 3.754], [4.635, 12.264, 1.883], [2.27, 5.538, 3.861], [11.843, 7.192, 9.053], [12.34, 4.086, 13.221], [0.768, 14.197, 1.75], [7.992, 12.386, 5.064], [11.512, 11.713, 10.047], [10.639, 6.255, 0.861], [0.762, 3.062, 6.439], [8.835, 6.99, 2.853], [8.8, 9.46, 8.314], [2.253, 8.634, 12.441], [13.334, 4.531, 7.703], [4.606, 0.239, 9.056], [7.791, 9.591, 1.788], [12.487, 10.837, 5.417], [12.204, 2.412, 10.802], [0.835, 5.392, 0.489], [1.42, 11.999, 3.668], [8.291, 0.942, 10.993], [4.429, 14.375, 13.146], [13.05, 7.021, 2.043], [13.529, 0.194, 3.917], [0.075, 8.317, 10.637], [10.548, 5.13, 4.791], [3.497, 11.17, 14.125], [8.922, 5.492, 10.93], [12.272, 2.525, 3.13]]}}, "structure_relaxed_by_dft": {"cubic_cell_side_angstrom": 14.755, "positions_angstrom": {"As": [[3.598, 13.019, 7.706], [6.874, 9.108, 7.307], [11.421, 13.579, 3.089], [8.854, 0.569, 1.668], [9.545, 11.252, 3.229], [5.987, 0.532, 5.724], [1.554, 2.566, 9.815], [0.417, 13.432, 9.764], [9.276, 3.11, 13.945], [9.183, 9.688, 11.763], [9.365, 2.773, 7.789], [3.253, 6.046, 10.615], [5.52, 3.37, 3.288], [3.563, 3.09, 0.096], [4.452, 12.946, 11.123], [4.048, 2.292, 12.519], [6.555, 8.016, 10.615], [6.252, 4.13, 7.081], [3.659, 7.673, 8.741], [14.417, 10.45, 3.211], [12.448, 10.578, 12.111], [14.683, 11.626, 14.722]], "Se": [[9.624, 0.273, 3.969], [5.846, 0.986, 3.317], [2.093, 5.092, 6.581], [1.688, 2.211, 12.247], [1.357, 13.867, 7.576], [2.277, 12.064, 10.846], [11.579, 2.816, 5.616], [5.279, 6.853, 5.011], [0.424, 4.119, 1.344], [10.845, 9.59, 4.428], [7.219, 8.766, 12.847], [3.509, 5.286, 13.893], [3.096, 3.365, 3.29], [10.525, 10.353, 13.632], [8.407, 5.294, 13.716], [7.485, 7.449, 5.636], [10.991, 14.341, 0.858], [6.04, 10.856, 5.813], [4.664, 2.365, 6.588], [3.947, 14.006, 5.504], [9.759, 6.023, 8.343], [3.505, 3.937, 9.429], [10.804, 0.418, 12.088], [5.668, 5.806, 10.943], [8.64, 12.033, 11.43], [1.484, 8.729, 8.535], [8.99, 0.329, 8.0], [7.391, 1.503, 13.491], [7.341, 3.293, 9.103], [13.382, 12.618, 12.942], [13.928, 11.464, 9.081], [8.108, 3.287, 5.76], [9.21, 2.982, 1.608], [4.406, 9.159, 10.517], [5.842, 3.344, 0.873], [12.893, 11.455, 1.59], [2.074, 13.905, 14.088], [2.933, 7.949, 1.834], [14.383, 9.252, 14.274], [14.586, 4.201, 10.007]], "Te": [[11.452, 6.659, 11.805], [13.07, 6.526, 5.116], [4.675, 8.564, 0.057], [7.502, 11.909, 9.129], [7.311, 12.273, 0.664], [13.078, 0.604, 8.471], [11.131, 14.102, 7.028], [2.191, 9.427, 5.362], [13.743, 2.186, 0.307], [4.353, 9.077, 3.737], [4.855, 12.316, 1.866], [2.371, 5.674, 4.084], [11.93, 7.106, 9.037], [12.484, 4.189, 13.306], [0.846, 14.464, 1.871], [7.889, 12.476, 4.96], [11.569, 11.96, 10.007], [11.246, 6.294, 1.21], [0.855, 2.906, 6.432], [9.208, 7.125, 2.954], [9.208, 10.083, 7.933], [1.646, 8.811, 12.732], [13.229, 3.798, 7.539], [4.676, 0.105, 9.332], [8.044, 9.712, 1.733], [12.869, 10.973, 5.307], [12.374, 2.293, 11.195], [1.04, 5.893, 14.434], [1.586, 12.294, 3.575], [8.458, 0.899, 11.226], [4.432, 14.537, 13.444], [13.374, 7.464, 2.436], [13.638, 0.314, 3.979], [0.268, 7.734, 10.538], [10.632, 5.28, 4.868], [3.545, 11.119, 14.472], [9.034, 5.447, 11.039], [12.57, 2.636, 2.934]]}}, "run_times": ["melt and quench on a learned NEP in LAMMPS, and an anneal on PET-MAD-S 1.6, 6 runs (100 atoms): 1,203 to 1,360 s each on 4 vCPUs (AMD EPYC).", "r²SCAN+rVV10 relaxation in VASP, 6 runs (100 atoms): 1,554 to 4,604 s each on 16 vCPUs (AMD EPYC).", "r²SCAN response to a field in VASP, 2 runs (100 atoms): 4,089 to 4,124 s each on 16 vCPUs (AMD EPYC).", "r²SCAN+rVV10 force constants in VASP, 2 runs (100 atoms): 800 to 898 s each on 16 vCPUs (AMD EPYC).", "r²SCAN+rVV10 elastic constants in VASP, 5 runs (100 atoms): 1,216 to 1,756 s each on 16 vCPUs (AMD EPYC).", "HSE06 levels in VASP, 3 runs (100 atoms): 167 to 380 s each on 16 vCPUs (AMD EPYC, Intel Xeon).", "r²SCAN optical spectrum in VASP, 3 runs (100 atoms): 502 to 816 s each on 16 vCPUs (AMD EPYC, Intel Xeon).", "r²SCAN response to a field in VASP, with no result: 176 s on 16 vCPUs (AMD EPYC)."]}